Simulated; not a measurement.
{"formula": "SnO2", "space_group": "P4_2/mnm", "property": "a dopant's or impurity's charge states, levels and formation energy", "of": {"defect": "Ru on Sn's site"}, "series": ["Guests on Sn's site in SnO2 (P4_2/mnm)", "Ru on Sn's site in different crystals"], "results": {"r²SCAN": {"method": {"name": "r²SCAN supercell at one k-point, searched from several starting structures in PBEsol, corrected for its size, and set against HSE06's band edges, with the energies of the states that are stable or nearly so from a larger supercell of 144 atoms", "program": "VASP 6.6.1 for the supercells and the alignment of the band edges, and our DFT code for the host's permittivities, gap in HSE06 and competing phases, with our own scripts for the search, the relaxations and the size correction", "known_error": "As it's run here, against 33 measured levels of 4d and 5d metals on a site (21 in Si or Ge), this method was 0.18 eV off on average, or 14% of the gap (35% at worst), and mostly too high, where guessing mid-gap is 26% off. Any that it didn't find in the gap (5) count as at its edge. That passed our mark. The tests of the method as it's run here weren't blind: the calculation, and our rules for which values count, were refined after results on those cases had been seen, though nothing was fitted to them. Formation energies were checked only for 8 interstitial 3d metals in Si, and were 0.43 eV (16%) from measured ones on average, and mostly too low.", "formation_energies": "They are VASP's, all lowered by 0.06 eV, which is our DFT code's difference from it on single points at a charge of +1, each with its own elements. That is because VASP's PAW files here are lighter."}, "values": {"host_band_gap_in_HSE06_eV": 2.85, "stable_charges": [2, 1, 0], "transition_levels": [{"charges": "+2/+1", "above_valence_band_eV": 0.43, "below_conduction_band_eV": 2.42}, {"charges": "+1/0", "above_valence_band_eV": 1.71, "below_conduction_band_eV": 1.14}], "formation_energy_with_fermi_level_at_valence_band_top_eV": {"+2": -1.78, "+1": -1.35, "0": 0.36, "-1": 3.77}, "formation_energy_with_fermi_level_in_mid_gap_eV": 0.08, "growth_for_these_energies": {"favours_the_defect": "most", "chemical_potentials_from_elements_at_0_K_eV": {"Ru": -1.39, "Sn": -3.41}, "in_equilibrium_with": ["solid RuO₂ from the Materials Project"]}, "unpaired_electrons": {"+2": null, "+1": 3, "0": 2}, "capture_of_a_carrier": {"charge_before": 0, "captures": "hole", "zero_phonon_line_eV": 1.71, "relaxation_energy_eV": 0.59, "mean_phonon_energy_meV": 72, "huang_rhys_factor": 8.1, "classical_barrier_to_nonradiative_capture_eV": 0.54, "emission_peak_if_radiative_eV": 1.12, "emission_width_at_300_K_eV": 0.52}}, "bader_charges": {"method": "Bader's partition of r²SCAN's density in our DFT code, on VASP's structures and spins, in units of e. They are usually much smaller than formal charges.", "by_the_cell's_charge": {"+2": {"guest": 2.3, "atom_that_it_replaces": 2.63, "nearest_neighbours": [{"element": "O", "count": 6, "mean_charge": -1.08, "in_the_perfect_crystal": -1.31}]}, "+1": {"guest": 2.22, "atom_that_it_replaces": 2.63, "nearest_neighbours": [{"element": "O", "count": 6, "mean_charge": -1.15, "in_the_perfect_crystal": -1.31}]}, "0": {"guest": 1.95, "atom_that_it_replaces": 2.63, "nearest_neighbours": [{"element": "O", "count": 6, "mean_charge": -1.19, "in_the_perfect_crystal": -1.31}]}}}, "second_code": {"method": "Our DFT code repeated the stable states in r²SCAN as single points on VASP's structures and spins, with its own PAW files and its own energies of the elements. It then searched each for a lower electronic state, with the spin free and the atoms held. The structures, the band edges, any change in a larger supercell and any hydrogen-like estimate are taken from the first calculation, so those aren't checked.", "levels_above_valence_band": {"(+2/+1)": {"VASP_eV": 0.43, "dft_eV": 0.48, "difference_as_percent_of_the_gap": 1.6}, "(+1/0)": {"VASP_eV": 1.71, "dft_eV": 1.73, "difference_as_percent_of_the_gap": 0.7}}, "formation_energy_from_the_elements_in_mid_gap": {"VASP_eV": 2.16, "dft_eV": 2.1, "difference_as_percent": -2.9}, "search_by_charge": {"+2": "It found no state more than 0.05 eV lower.", "+1": "It found no state more than 0.05 eV lower.", "0": "It found no state more than 0.05 eV lower."}}}, "HSE06": {"method": {"name": "HSE06 supercell at one k-point, with the atoms relaxed from where r²SCAN left them after a search in PBEsol, and corrected for its size, with r²SCAN's changes of energy in a larger supercell of 144 atoms", "program": "Our DFT code, after the semilocal runs in VASP 6.6.1, with our own scripts for the search, the relaxations and the size correction", "known_error": "As it's run here, against 33 measured levels of 4d and 5d metals on a site (21 in Si or Ge), this method was 0.12 eV off on average, or 10% of the gap (32% at worst), and mostly too high, where guessing mid-gap is 26% off. Any that it didn't find in the gap (6) count as at its edge. That passed our mark. The tests of the method as it's run here weren't blind: the calculation, and our rules for which values count, were refined after results on those cases had been seen, though nothing was fitted to them."}, "values": {"host_band_gap_eV": 2.86, "stable_charges": [1, 0], "transition_levels": [{"charges": "+1/0", "above_valence_band_eV": 1.34, "below_conduction_band_eV": 1.52}], "capture_of_a_carrier": {"charge_before": 1, "captures": "electron", "zero_phonon_line_eV": 1.52, "relaxation_energy_eV": 0.67, "mean_phonon_energy_meV": 78, "huang_rhys_factor": 8.5, "classical_barrier_to_nonradiative_capture_eV": 0.28, "emission_peak_if_radiative_eV": 0.86, "emission_width_at_300_K_eV": 0.56}}}, "DD-RSH-CAM": {"method": {"name": "DD-RSH-CAM supercell at one k-point, with the atoms relaxed from where r²SCAN left them after a search in PBEsol, and corrected for its size, with r²SCAN's changes of energy in a larger supercell of 144 atoms", "program": "Our DFT code, after the semilocal runs in VASP 6.6.1, with our own scripts for the search, the relaxations and the size correction", "known_error": "As it's run here, against 31 measured levels of 4d and 5d metals on a site (21 in Si or Ge), this method was 0.17 eV off on average, or 13% of the gap (32% at worst), and mostly too high, where guessing mid-gap is 25% off. Any that it didn't find in the gap (6) count as at its edge. That passed our mark. It gave no value for 2 more. The tests of the method as it's run here weren't blind: the calculation, and our rules for which values count, were refined after results on those cases had been seen, though nothing was fitted to them."}, "values": {"host_band_gap_eV": 4.14, "stable_charges": [2, 1, 0, -1], "transition_levels": [{"charges": "+2/+1", "above_valence_band_eV": 0.88, "below_conduction_band_eV": 3.26}, {"charges": "+1/0", "above_valence_band_eV": 2.14, "below_conduction_band_eV": 2.0}, {"charges": "0/-1", "above_valence_band_eV": 3.88, "below_conduction_band_eV": 0.26}], "capture_of_a_carrier": {"charge_before": 0, "captures": "hole", "zero_phonon_line_eV": 2.14, "relaxation_energy_eV": 0.74, "mean_phonon_energy_meV": 77, "huang_rhys_factor": 9.6, "classical_barrier_to_nonradiative_capture_eV": 0.67, "emission_peak_if_radiative_eV": 1.4, "emission_width_at_300_K_eV": 0.59}}}}, "agreement": "The functionals r²SCAN, HSE06 and DD-RSH-CAM agree that this defect can turn positive (a donor level), but not on whether it can also turn negative (an acceptor level): in r²SCAN it is stable at a charge of +2, +1 and 0; in HSE06 at +1 and 0; in DD-RSH-CAM at +2, +1, 0 and −1. A level counts here however deep it is, and needn't dope the crystal. Of the levels that can be compared, (+1/0) differs most: r²SCAN, HSE06 and DD-RSH-CAM put it 60%, 47% and 52% of the way up their gaps, and differ by 13% of the gap. These results aren't independent: the hybrids start from r²SCAN's structures and spins, or from each other's, and try no other charge, and r²SCAN takes HSE06's band edges.", "formation_energy_from_the_elements_in_mid_gap": {"about": "The guest comes from its element at 0 K, and any atom that it replaces returns to its own, so no compound limits their chemical potentials. The Fermi level is in the middle of HSE06's gap, and each method has its own lowest charge there. The elements have r²SCAN's structures and magnetic orders in each method, but for weak moments and moves worth under 0.05 eV, and any change that r²SCAN found in a larger supercell is added in each. Unless it's noted otherwise, the r²SCAN and rev-vdW-DF2 values are VASP's, shifted by our DFT code's difference from it on single points in r²SCAN. The HSE06 value comes from the same code and supercells as its levels, with no dispersion forces. The rev-vdW-DF2 value comes from single points in VASP on r²SCAN's structures and spins, at each charge within 0.5 eV of the lowest in r²SCAN. HSE06's and rev-vdW-DF2's formation energies haven't been checked against measurements. The charge in mid-gap is +1 in r²SCAN, 0 in HSE06, +1 in rev-vdW-DF2. HSE06's value rests on elemental Ru, and a hybrid is poorly suited to a metal with partly filled d bands.", "r²SCAN": {"program": "VASP, shifted towards our DFT code", "charge": 1, "energy_eV": 2.1}, "HSE06": {"program": "our DFT code", "charge": 0, "energy_eV": 2.06, "by_charge_with_fermi_level_at_valence_band_top_eV": {"+1": 0.72, "0": 2.06}}, "rev-vdW-DF2": {"program": "VASP, shifted towards our DFT code", "charge": 1, "energy_eV": 2.08}, "agreement": {"on_the_sign": "they agree", "spread_eV": 0.04, "spread_as_percent_of_the_mean_size": 2}}, "explaining_quantities": {"about": "These are for the first supercell, and the charges that came out stable, except those whose energy is only an estimate. Each functional relaxes from the last one's structure, and stops once it's predicted to gain under 8 meV more (16 in r²SCAN, after its first step), so distances may be a few hundredths of an Å off its own minimum, or still the last one's. One k-point can split bonds that should be equal, by as much as 6% for a soft centre in a narrow gap, and so a splitting of that size doesn't show a real distortion. A guest's move off its site may be false too. Orbitals are Kohn–Sham ones at the supercell's one k-point, which misses the band edges, and count from that functional's own valence-band top with no correction for the cell's charge, so they aren't transition levels. The nearest atoms needn't all be bonded.", "host_band_edges_on_r²SCAN's_structure_with_the_mean_potentials_aligned": {"r²SCAN": {"valence_band_top_eV": 0.0, "conduction_band_bottom_eV": 1.8}, "HSE06": {"valence_band_top_eV": -0.92, "conduction_band_bottom_eV": 1.93}}, "host_static_permittivity_in_r²SCAN_principal_values": [9.6, 12.0, 12.0], "r²SCAN": {"moments_and_shares": "within VASP's atomic spheres", "nearest_atoms_of_the_replaced_atom_Å": {"O": [2.06, 2.06, 2.07, 2.07, 2.07, 2.07]}, "by_charge": {"+2": {"is_settled": false, "nearest_atoms_Å": {"O": [1.94, 1.94, 1.94, 1.94, 1.94, 1.94]}, "guest_off_its_site_Å": 0.0, "largest_move_of_a_host_atom_Å": 0.14, "the_cell's_moment_μB": 2, "moment_on_the_guest_μB": 1.48, "highest_filled_orbital": {"eV": -0.21, "percent_on_the_guest": 0}, "lowest_empty_orbital": {"eV": 0.08, "percent_on_the_guest": 43}}, "+1": {"nearest_atoms_Å": {"O": [1.96, 1.96, 1.97, 1.97, 1.98, 1.98]}, "guest_off_its_site_Å": 0.0, "largest_move_of_a_host_atom_Å": 0.1, "the_cell's_moment_μB": 3, "moment_on_the_guest_μB": 2.13, "highest_filled_orbital": {"eV": -0.02, "percent_on_the_guest": 39}, "lowest_empty_orbital": {"eV": 0.94, "percent_on_the_guest": 75}}, "0": {"nearest_atoms_Å": {"O": [1.99, 1.99, 2.02, 2.02, 2.02, 2.02]}, "guest_off_its_site_Å": 0.0, "largest_move_of_a_host_atom_Å": 0.07, "the_cell's_moment_μB": 2, "moment_on_the_guest_μB": 1.55, "highest_filled_orbital": {"eV": 1.08, "percent_on_the_guest": 79}, "lowest_empty_orbital": {"eV": 2.25, "percent_on_the_guest": 75}}}}, "HSE06": {"moments_and_shares": "Hirshfeld's and Voronoi's, in our DFT code", "nearest_atoms_of_the_replaced_atom_Å": {"O": [2.06, 2.06, 2.06, 2.06, 2.06, 2.06]}, "by_charge": {"+1": {"nearest_atoms_Å": {"O": [1.95, 1.95, 1.95, 1.95, 1.97, 1.97]}, "guest_off_its_site_Å": 0.0, "largest_move_of_a_host_atom_Å": 0.12, "the_cell's_moment_μB": 3, "moment_on_the_guest_μB": 2.13, "highest_filled_orbital": {"eV": -0.12, "percent_on_the_guest": 0}, "lowest_empty_orbital": {"eV": 2.27, "percent_on_the_guest": 66}}, "0": {"nearest_atoms_Å": {"O": [1.98, 1.98, 2.01, 2.01, 2.01, 2.01]}, "guest_off_its_site_Å": 0.0, "largest_move_of_a_host_atom_Å": 0.08, "the_cell's_moment_μB": 2, "moment_on_the_guest_μB": 1.54, "highest_filled_orbital": {"eV": 0.82, "percent_on_the_guest": 66}, "lowest_empty_orbital": {"eV": 3.66, "percent_on_the_guest": 66}}}}, "DD-RSH-CAM": {"moments_and_shares": "Hirshfeld's and Voronoi's, in our DFT code", "nearest_atoms_of_the_replaced_atom_Å": {"O": [2.06, 2.06, 2.06, 2.06, 2.07, 2.07]}, "by_charge": {"+2": {"nearest_atoms_Å": {"O": [1.88, 1.93, 1.93, 1.94, 1.94, 2.04]}, "guest_off_its_site_Å": 0.13, "largest_move_of_a_host_atom_Å": 0.15, "the_cell's_moment_μB": 2, "moment_on_the_guest_μB": 2.17, "highest_filled_orbital": {"eV": -0.18, "percent_on_the_guest": 0}, "lowest_empty_orbital": {"eV": 3.64, "percent_on_the_guest": 4}}, "+1": {"nearest_atoms_Å": {"O": [1.94, 1.94, 1.94, 1.94, 1.97, 1.97]}, "guest_off_its_site_Å": 0.0, "largest_move_of_a_host_atom_Å": 0.12, "the_cell's_moment_μB": 3, "moment_on_the_guest_μB": 2.3, "highest_filled_orbital": {"eV": -0.07, "percent_on_the_guest": 0}, "lowest_empty_orbital": {"eV": 4.0, "percent_on_the_guest": 67}}, "0": {"nearest_atoms_Å": {"O": [1.99, 1.99, 2.01, 2.01, 2.01, 2.01]}, "guest_off_its_site_Å": 0.0, "largest_move_of_a_host_atom_Å": 0.08, "the_cell's_moment_μB": 2, "moment_on_the_guest_μB": 1.64, "highest_filled_orbital": {"eV": 0.7, "percent_on_the_guest": 62}, "lowest_empty_orbital": {"eV": 5.27, "percent_on_the_guest": 1}}, "-1": {"nearest_atoms_Å": {"O": [2.05, 2.05, 2.08, 2.07, 2.07, 2.08]}, "guest_off_its_site_Å": 0.0, "largest_move_of_a_host_atom_Å": 0.04, "the_cell's_moment_μB": 1, "moment_on_the_guest_μB": 0.89, "highest_filled_orbital": {"eV": 2.11, "percent_on_the_guest": 65}, "lowest_empty_orbital": {"eV": 5.34, "percent_on_the_guest": 1}}}}}, "structure": {"host": {"relaxed_in": "r²SCAN", "relaxed_by": "our DFT code", "cell": {"a": 4.759, "c": 3.201}, "sites": [["Sn", "2a", 0, 0, 0], ["O", "4f", 0.3059, 0.3059, 0]], "starting_structure": "a measured one from the Crystallography Open Database"}, "defect_in_r²SCAN": {"supercell_vectors_Å": [[9.519, 0.0, 0.0], [0.0, 9.519, 0.0], [0.0, 0.0, 9.603]], "the_16_nearest_atoms_from_the_guest_by_charge_Å": {"+2, not settled": [["O", 0.89, -0.89, -1.47], ["O", -0.89, 0.89, 1.47], ["O", 1.37, 1.37, 0.0], ["O", -1.37, -1.37, 0.0], ["O", 0.89, -0.89, 1.48], ["O", -0.89, 0.89, -1.48], ["Sn", 0.0, 0.0, 3.21], ["Sn", 0.0, 0.0, -3.21], ["O", 1.46, -3.31, 0.0], ["O", -3.31, 1.46, 0.0], ["O", 3.31, -1.46, 0.0], ["O", -1.46, 3.31, 0.0], ["Sn", 2.39, 2.39, 1.62], ["Sn", -2.39, -2.39, 1.62], ["Sn", 2.39, 2.39, -1.62], ["Sn", -2.39, -2.39, -1.62]], "+1": [["O", 0.89, -0.89, -1.51], ["O", -0.89, 0.89, 1.51], ["O", -0.89, 0.89, -1.51], ["O", 0.89, -0.89, 1.51], ["O", 1.4, 1.4, 0.0], ["O", -1.4, -1.4, 0.0], ["Sn", 0.0, 0.0, -3.2], ["Sn", 0.0, 0.0, 3.2], ["O", 1.46, -3.31, 0.0], ["O", -3.31, 1.46, 0.0], ["O", 3.31, -1.46, 0.0], ["O", -1.46, 3.31, 0.0], ["Sn", 2.37, 2.37, 1.6], ["Sn", -2.37, -2.37, 1.6], ["Sn", 2.37, 2.37, -1.6], ["Sn", -2.37, -2.37, -1.6]], "0": [["O", 1.41, 1.41, 0.0], ["O", -1.41, -1.41, 0.0], ["O", 0.9, -0.9, -1.56], ["O", -0.9, 0.9, 1.57], ["O", -0.9, 0.9, -1.56], ["O", 0.9, -0.9, 1.56], ["Sn", 0.0, 0.0, -3.2], ["Sn", 0.0, 0.0, 3.2], ["O", 1.46, -3.32, 0.0], ["O", -1.46, 3.32, 0.0], ["O", -3.32, 1.46, 0.0], ["O", 3.32, -1.46, 0.0], ["Sn", 2.36, 2.36, -1.6], ["Sn", -2.36, -2.36, -1.6], ["Sn", 2.36, 2.36, 1.6], ["Sn", 2.37, -2.37, -1.59]]}}}, "notes": {"on all the methods": ["Charges from +2 to −4 were calculated, in a supercell of 72 atoms whose images lie 9.5 Å apart. There, at one mean-value k-point, away from Γ, VASP relaxed 41 defect structures with PBEsol, and then, with r²SCAN, the best at each charge that the defect held. A relaxation stops, often at its first step in the second functional, once it is predicted to gain under 4 meV more in the first or 8 meV in the second (16 after its first step), and that gain is counted. One that runs out of steps may have up to 50 meV left. The size correction (after Kumagai and Oba) uses a static permittivity of 9.6 to 12.0 by axis. Of the structures in PBEsol, 12 began from random distortions, at charges of +2, +1 and 0. Where PBEsol left other forms near the best there, the lowest few were relaxed in r²SCAN too. That stage found no clearly lower state that is counted.", "Only the nearest neighbours are listed, so longer bonds may be left out.", "Every value leaves out spin–orbit coupling, which in r²SCAN hardly changes the host's gap.", "The host was relaxed with its symmetry kept. On a coarser k-mesh that both codes took, VASP's gap with the supercell's PAW files differs from our DFT code's in HSE06 by −0.016 eV (−0.5%), and in DD-RSH-CAM by −0.038 eV (−0.9%).", "DD-RSH-CAM's share of exact exchange comes from the electronic permittivity in r²SCAN, and wasn't made self-consistent. Fitted to the screening in the random-phase approximation on r²SCAN's bands, its inverse range is 1.46 Å⁻¹.", "The search can still miss a lower structure. In 91 settled defects of a random sample, twelve further random starting structures at each charge that they held lowered the least energy at some Fermi level by over 0.1 eV in 11, in r²SCAN's first supercell. The median of those falls was 0.4 eV (17% of the gap), and the largest 1.9 eV. Counting unstable charges too, 27 of 424 states fell by over 0.1 eV. This record's values include no such further random structures.", "To scale any error here, 0.1 eV is 3.5% of this crystal's gap in HSE06. The tests and other runs of ours that the methods' notes cite mostly used earlier builds of the programs."], "on r²SCAN": ["Aligned by the mean electrostatic potential, HSE06's valence-band top lies 0.92 eV below r²SCAN's, and its conduction-band bottom 0.13 eV above r²SCAN's, whose gap is 1.80 eV with the supercell's settings. Unless it is said below, a deep level stays put while those edges move, so its depth changes by that edge's shift.", "With r²SCAN, VASP also relaxed the states that are stable or nearly so in a larger supercell, of 144 atoms whose images lie 13.5 Å apart, and corrected them likewise. That changed their energies by +0.14 eV at +2, +0.05 eV at +1 and +0.01 eV at 0. The results include those changes, while the structures and the relaxation that follows a capture are the first cell's. Any other charge takes the change of the nearest one that was repeated. Counting from the valence-band top, the first cell alone gave (+2/+1) at 0.52 eV; (+1/0) at 1.75 eV.", "At a charge of 0, with two unpaired electrons and 80% of the atoms' spin on one Ru, it has 6 O at 1.99 to 2.02 Å, where Sn had 6 O at 2.06 Å. At a charge of +1, with three unpaired electrons and 75% of the atoms' spin on one Ru, it has 6 O at 1.97 Å, where Sn had 6 O at 2.06 Å. At a charge of +2, with two unpaired electrons and 66% of the atoms' spin on one Ru, it has 6 O at 1.94 Å, where Sn had 6 O at 2.06 Å.", "At a charge of 0 the defect can capture a hole from the valence-band top, which frees 1.71 eV. The atoms then move, by 1.0 amu^½ Å in mass-weighted distance, and give 0.59 eV to phonons, so the emission peaks at 1.12 eV. Of that relaxation, 0.30 eV is the correction for the cell's size, mostly for the ions' polarisation beyond it. The motion and its forces are only those within the cell. By the forces that set off that motion, the phonons' mean energy is 72 meV, and so the Huang–Rhys factor is 8.1. That makes the band 0.49 eV wide at half its height in the cold, and 0.52 eV at 300 K. The two states' parabolas cross 0.54 eV up, which is the classical barrier to capture without light. Any error in HSE06's gap passes into these energies. Stiff modes rule the phonons' mean energy, so the Huang–Rhys factor is a lower bound. This isn't the light of a transition within Ru's own d or f shells, which wasn't calculated. The hole is taken from its band's edge, though by this method it first traps itself in this crystal, by 0.19 eV, which would lower the zero-phonon line by as much. In our tests of an earlier version of this method in GaN, emission peaks were 0.15 to 0.9 eV too low, or 4 to 26% of its gap.", "Where Ru has a partly filled d or f shell, its levels are less sure, since r²SCAN misplaces such a shell. The spin isn't settled, since in the first supercell, with no unpaired electrons the charge of +2 lies only about 0.10 eV higher than with two.", "With the Fermi level at the valence-band top, the formation energy is 17.66 eV at a charge of −4. By these runs that charge is never stable, and in a larger cell the defect may not keep it.", "No formation energy is given at a charge of −2, where the spin that lay lowest in PBEsol had some of its charge in a band, so that the one that was kept may be an excited state.", "O₂ is taken as no richer than at 1000 K and 1 bar, and all else is at 0 K. With the Fermi level less than 1.35 eV above the valence-band top its energy is below zero, so it would form until it had pushed the Fermi level back.", "The level (+2/+1) lies inside r²SCAN's own valence band, and would leave the gap if it moved with that edge to HSE06's. HSE06 often makes so wide a gap too narrow, by a few tenths of an eV or, in the widest, by over 2 eV, so levels may lie further from one edge or both than is given, and one just inside the true gap may be missed. The edges' error also passes into the formation energies of charged states, and of those with a shallow or localised carrier.", "The chemical potentials rest on energies at 0 K in r²SCAN, by our DFT code, of the elements, the host and any competing phases, each relaxed within its symmetry and searched for lower magnetic states in small cells. Those phases were picked from lists of known and predicted crystals by earlier calculations and learned potentials' estimates, so one may have been missed. Unmeasured cells that seem to be only the host with a little of the guest weren't counted.", "The formation energy depends only on the difference between the two chemical potentials, and other pairs may give the same."], "on HSE06": ["Our DFT code then relaxed the perfect cell and nine of the defect's structures in HSE06, on the same lattice. The perfect cell's atoms hardly moved. The valence-band top and the gap of 2.86 eV are HSE06's by our DFT code for the crystal's own cell, whose atoms were relaxed likewise, but on a k-mesh and with its symmetry kept. That widened the gap by 0.01 eV.", "At each structure's end our DFT code searched for a lower electronic state, with the net spin free. The atoms were held in that search, so it can miss a state that is lower only once they have moved. At a charge of −2 it found a state 0.27 eV lower, with a net moment of 2.0 μB, which isn't counted, since a carrier is in a band or a wide orbital there, which gains too much by exchange with itself in so small a cell.", "With r²SCAN, VASP also relaxed the states that are stable or nearly so in a larger supercell, of 144 atoms whose images lie 13.5 Å apart, and corrected them likewise. That changed their energies by +0.14 eV at +2, +0.05 eV at +1 and +0.01 eV at 0. HSE06 wasn't run in that cell, and its energies at those charges are given the same changes. Any other charge takes the change of the nearest one that was repeated.", "As the Fermi level rises through the gap, the defect's charge goes from +1 to 0. (+1/0) lies 1.34 eV above the valence-band top and 1.52 eV below the conduction-band bottom. No negative state was found to be stable in the gap (though the crossing (0/−1) lies only 0.29 eV inside the conduction band).", "Counting from the valence-band top, the study from r²SCAN's energies, in HSE06's gap of 2.85 eV on r²SCAN's structure, has (+2/+1) at 0.43 eV; (+1/0) at 1.71 eV.", "At a charge of 0, with two unpaired electrons and 77% of the atoms' spin on one Ru, it has 6 O at 2.00 Å, where Sn had 6 O at 2.06 Å. At a charge of +1, with three unpaired electrons and 71% of the atoms' spin on one Ru, it has 6 O at 1.95 to 1.97 Å, where Sn had 6 O at 2.06 Å.", "In HSE06 some of the charge is in a band at a charge of −4, so that state is left out.", "The defect's own relaxation in HSE06 gained 0.04 eV at +2, 0.02 eV at +1, 0.01 eV at 0, 0.01 eV at −1 and 0.09 eV at −2.", "At a charge of +1 the defect can capture an electron from the conduction-band bottom, which frees 1.52 eV. The atoms then move, by 1.0 amu^½ Å in mass-weighted distance, and give 0.67 eV to phonons, so the emission peaks at 0.86 eV. Of that relaxation, 0.29 eV is the correction for the cell's size, mostly for the ions' polarisation beyond it. The motion and its forces are only those within the cell. By the forces that set off that motion, the phonons' mean energy is 78 meV, and so the Huang–Rhys factor is 8.5. That makes the band 0.54 eV wide at half its height in the cold, and 0.56 eV at 300 K. The two states' parabolas cross 0.28 eV up, which is the classical barrier to capture without light. Any error in HSE06's gap passes into these energies. Stiff modes rule the phonons' mean energy, so the Huang–Rhys factor is a lower bound. This isn't the light of a transition within Ru's own d or f shells, which wasn't calculated. This hybrid's light, as it's calculated here, wasn't checked against measurement.", "Where Ru has a partly filled d or f shell, its levels are less sure, since its starting structures and spins come from semilocal functionals, and a hybrid too can misplace such a shell.", "HSE06 often makes so wide a gap too narrow, by a few tenths of an eV or, in the widest, by over 2 eV, so levels may lie further from one edge or both than is given, and one just inside the true gap may be missed."], "on DD-RSH-CAM": ["Our DFT code then relaxed the perfect cell and nine of the defect's structures in DD-RSH-CAM, on the same lattice. The perfect cell's atoms moved by up to 0.01 Å, which gained 0.02 eV, and the defect's structures were given the same moves beforehand. The valence-band top and the gap of 4.14 eV are DD-RSH-CAM's by our DFT code for the crystal's own cell, whose atoms were relaxed likewise, but on a k-mesh and with its symmetry kept. That widened the gap by 0.02 eV. DD-RSH-CAM's share of exact exchange falls from 100% at short range to 24% at long range, which is the inverse of the crystal's electronic permittivity, and is half way between at 0.3 Å.", "At each structure's end our DFT code searched for a lower electronic state, with the net spin free. The atoms were held in that search, so it can miss a state that is lower only once they have moved. For the states that count it found none more than 0.03 eV lower.", "With r²SCAN, VASP also relaxed the states that are stable or nearly so in a larger supercell, of 144 atoms whose images lie 13.5 Å apart, and corrected them likewise. That changed their energies by +0.14 eV at +2, +0.05 eV at +1 and +0.01 eV at 0. DD-RSH-CAM wasn't run in that cell, and its energies at those charges are given the same changes. Any other charge takes the change of the nearest one that was repeated.", "As the Fermi level rises through the gap, the defect's charge goes from +2 to +1, then 0, then −1. (+2/+1) lies 0.88 eV above the valence-band top and 3.26 eV below the conduction-band bottom. (+1/0) lies 2.14 eV above the valence-band top and 2.00 eV below the conduction-band bottom. (0/−1) lies 3.88 eV above the valence-band top and 0.26 eV below the conduction-band bottom.", "Counting from the valence-band top, the study from r²SCAN's energies, in HSE06's gap of 2.9 eV, has (+2/+1) at 0.43 eV; (+1/0) at 1.71 eV. That puts (+2/+1) 2.42 eV and (+1/0) 1.14 eV below HSE06's conduction-band bottom.", "At a charge of −1, with one unpaired electron and 88% of the atoms' spin on one Ru, it has 6 O at 2.05 to 2.08 Å, where Sn had 6 O at 2.06 Å. At a charge of 0, with two unpaired electrons and 81% of the atoms' spin on one Ru, it has 6 O at 2.00 Å, where Sn had 6 O at 2.06 Å. At a charge of +1, with three unpaired electrons and 77% of the atoms' spin on one Ru, it has 6 O at 1.94 to 1.97 Å, where Sn had 6 O at 2.06 Å. At a charge of +2, with two unpaired electrons and 79% of the atoms' spin on one Ru and one O, it has 6 O at 1.88 to 2.04 Å, where Sn had 6 O at 2.06 Å.", "In DD-RSH-CAM some of the charge is in a band at a charge of −4, so that state is left out.", "The defect's own relaxation in DD-RSH-CAM gained 0.50 eV at +2, 0.03 eV at +1, 0.01 eV at 0, 0.03 eV at −1 and 0.34 eV at −2.", "At a charge of 0 the defect can capture a hole from the valence-band top, which frees 2.14 eV. The atoms then move, by 1.1 amu^½ Å in mass-weighted distance, and give 0.74 eV to phonons, so the emission peaks at 1.40 eV. Of that relaxation, 0.34 eV is the correction for the cell's size, mostly for the ions' polarisation beyond it. The motion and its forces are only those within the cell. By the forces that set off that motion, the phonons' mean energy is 77 meV, and so the Huang–Rhys factor is 9.6. That makes the band 0.56 eV wide at half its height in the cold, and 0.59 eV at 300 K. The two states' parabolas cross 0.67 eV up, which is the classical barrier to capture without light. Any error in DD-RSH-CAM's gap passes into these energies. Stiff modes rule the phonons' mean energy, so the Huang–Rhys factor is a lower bound. This isn't the light of a transition within Ru's own d or f shells, which wasn't calculated. This hybrid's light, as it's calculated here, wasn't checked against measurement.", "Where Ru has a partly filled d or f shell, its levels are less sure, since its starting structures and spins come from semilocal functionals, and a hybrid too can misplace such a shell.", "In our tests on oxides of Zn, Cd or main-group metals, DD-RSH-CAM's gap was usually wider than the measured one, in nine of them by 0.7 eV on average. So this gap may be too wide, and levels may lie nearer one edge or both than is given.", "The search can miss holes that are trapped on separate anions, and the hybrid was given a further start for them only where its notes say so, on one choice of atoms. So a state with several holes may lie lower than any here, by some tenths of an eV or more, which would move or add levels on the valence band's side."]}, "run_times": ["HSE06 single point, with a search for lower states, in our DFT code (72 atoms): 282 s on 8 vCPUs (AMD EPYC).", "HSE06 relaxation, with a search for lower states, in our DFT code (72 atoms): 135 s on 8 vCPUs (AMD EPYC).", "HSE06 band edges of the host in our DFT code (6 atoms): 7 s on 16 vCPUs (AMD EPYC).", "HSE06 relaxation of the host's own cell in our DFT code (6 atoms): 16 s on 8 vCPUs (AMD EPYC).", "HSE06 band edges of the host in our DFT code (6 atoms): 15 s on 8 vCPUs (AMD EPYC).", "HSE06 relaxation, with a search for lower states, in our DFT code, 9 runs (72 atoms): 17 to 46 s each on one H200.", "DD-RSH-CAM single point, with a search for lower states, in our DFT code (72 atoms): 334 s on 8 vCPUs (AMD EPYC).", "DD-RSH-CAM relaxation, with a search for lower states, in our DFT code (72 atoms): 217 s on 8 vCPUs (AMD EPYC).", "DD-RSH-CAM band edges of the host in our DFT code (6 atoms): 11 s on 16 vCPUs (AMD EPYC).", "DD-RSH-CAM relaxation of the host's own cell in our DFT code (6 atoms): 16 s on 8 vCPUs (AMD EPYC).", "DD-RSH-CAM band edges of the host in our DFT code (6 atoms): 15 s on 8 vCPUs (AMD EPYC).", "DD-RSH-CAM relaxation, with a search for lower states, in our DFT code, 9 runs (72 atoms): 29 to 88 s each on one H200.", "HSE06 single point, with a search for lower states, in our DFT code (72 atoms): 15 s on one H200.", "DD-RSH-CAM single point, with a search for lower states, in our DFT code (72 atoms): 23 s on one H200.", "HSE06 single point of a reference in our DFT code, 2 runs (2 atoms): 22 to 45 s each on 8 vCPUs (AMD EPYC).", "r²SCAN single point, with a search for lower states, in our DFT code, 4 runs (72 atoms): 32 to 130 s each on 8 vCPUs (AMD EPYC).", "r²SCAN single point of a reference in our DFT code, 2 runs (2 atoms): 3 to 10 s each on 8 vCPUs (AMD EPYC)."]}